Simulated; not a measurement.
{"formula": "Cs2TeBr6", "space_group": "Fm-3m", "property": "the gap in a hybrid whose share of exact exchange follows the crystal's screening", "method": {"name": "a dielectric-dependent hybrid, starting from the crystal as relaxed in r²SCAN+rVV10", "program": "dft", "run_in": "DD-r²SCANH with spin–orbit coupling", "in_general": "DD-r²SCANH is r²SCAN with a share 1/ε∞ of exact exchange at every range. Elements beyond Ni bring spin–orbit coupling, except beside some lanthanides. Zero-point motion, narrowing wide gaps by up to 1 eV, is omitted. Allowing for both, over 39 solids (Riemelmoser et al., 2026, Nat. Commun. 17, 8323) its mean error was 0.1 eV for gaps under 4.5 eV and 0.4 above. HSE06 rivals it only below 2 eV. The DFT code gives the permittivity and the levels, and our own scripts find the band edges among them.", "caveats": ["This hybrid has no fitted number, but its authors chose r²SCAN as its base by agreement with measured band gaps, and this crystal may have been among those compared."]}, "notes": ["That share is the inverse of the electronic permittivity, which by perturbation theory in r²SCAN is 3.96."], "structure": {"cell": {"a": 10.866}, "sites": [["Cs", "8c", 0.25, 0.25, 0.25], ["Te", "4a", 0, 0, 0], ["Br", "24e", 0.2499, 0, 0]], "relaxed_in": "r²SCAN+rVV10", "starting_structure": "a measured one from the Crystallography Open Database"}, "values": {"band_gap_by_DD-r²SCANH_in_eV": 3.18, "excess_of_the_least_direct_gap_over_the_band_gap_by_DD-r²SCANH_in_eV": 0.29, "electronic_permittivity_by_r²SCAN": 3.96}, "notes_on_the_results": {"notes": ["The DFT code calculated the crystal as relaxed in r²SCAN+rVV10, with no atom moved, in the dielectric-dependent hybrid DD-r²SCANH, which here is r²SCAN with 25.2% exact exchange at every range.", "Band gap in DD-r²SCANH, with spin–orbit coupling: 3.18 eV, indirect, from W to L. The least direct gap is 3.46 eV, at L. Without the coupling the band gap is 3.27 eV."]}, "run_times": {"this_calculation": ["r²SCAN DFPT permittivity and Born charges with their ground state (9 atoms, 4×4×4 k-mesh, 4×4×4 k-mesh for the field's response in a reduced basis): 53 s on 16 vCPUs (AMD EPYC).", "r²SCAN-based global hybrid single point with band energies (9 atoms, 3×3×3 k-mesh, bands at 3 k-points): 25 s on 16 vCPUs (AMD EPYC).", "r²SCAN+SOC single point with band energies (9 atoms, 3×3×3 k-mesh, with a search for the band edges over many further k-points): 43 s on 16 vCPUs (Intel Xeon).", "r²SCAN-based global hybrid+SOC single point with band energies (9 atoms, 3×3×3 k-mesh, bands at 2 k-points): 89 s on 16 vCPUs (AMD EPYC).", "Together these used 56 vCPU-minutes."]}}